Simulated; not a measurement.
{"formula": "V5MoMn4", "space_group": "P4/mmm", "property": "orbital make-up of the electronic states", "method": {"name": "r²SCAN, with Löwdin's projections of the states", "program": "our DFT code", "known_error": "In our tests on 61 crystals, our DFT code and VASP agreed within 0.05 eV on a centre and 1 point on a share nine times in ten, but another choice of orbitals often changes a share by 10 to 60% of itself, and typically moves a centre by 0.1 eV, or by 0.3 for an early metal's d and 0.7 for a metal's p."}, "notes": ["Our DFT code projects the states on free atoms' orbitals, made orthogonal by Löwdin's method, and our own script averages over energy, so counts and shares are approximate.", "A shell's centre is the mean energy of the middle 80% of its filled states, over all its element's atoms, and its marks are the means around their 10% and 90% points. Its count includes its share of the bonds, so a formally empty shell has one too.", "Energies are from the Fermi level, and states are counted down to −12 eV, or −17 for V 3d and Mo 4d. A shell may have gaps between its marks, so its centre is a mean and needn't be a level. Weight in a distant band can pull a mark far out, and the centre too.", "Densities of states are of both spins, and are converged to about 5%, except beside narrow peaks and in dips. Those at the Fermi level are averaged over about 0.1 eV, so beside a steep edge they take in its tail.", "The rest of the states lies in shells that aren't named, such as most elements' outer s, or in no orbital, as between the atoms. Most metals' empty p shells aren't projected on, so their neighbours' counts and shares take in part of that weight.", "The remaining notes are on the crystal's structure and ground state.", "r²SCAN can give a metal moments that are too large, or that the real one lacks, and can choose the wrong order.", "r²SCAN's large moments on V made several metals' volumes over 5% too large in our tests."], "values": {"filled_shells": {"V 3d": {"electrons_per_atom": 3.9, "centre_eV": -1.89, "lower_mark_eV": -3.7, "upper_mark_eV": -0.6}, "Mo 4d": {"electrons_per_atom": 5.4, "centre_eV": -2.43, "lower_mark_eV": -4.1, "upper_mark_eV": -0.8}, "Mn 3d": {"electrons_per_atom": 5.8, "centre_eV": -2.44, "lower_mark_eV": -3.7, "upper_mark_eV": -1.0}}, "states_at_the_fermi_level_per_eV_per_atom": 0.43, "mean_states_per_eV_per_atom_in_ranges_from_the_fermi_level": {"−1.5 to 0 eV": 1.07, "−0.3 to 0 eV": 0.5, "0 to 0.3 eV": 0.37, "0 to 1.5 eV": 0.79}, "shares_at_the_fermi_level_percent": {"V 3d": 48, "Mn 3d": 25, "Mo 4d": 5, "the rest": 22}, "states_at_the_fermi_level_per_eV_per_atom_of_its_element": {"V 3d": 0.41, "Mo 4d": 0.24, "Mn 3d": 0.27}}, "structure": {"cell": {"a": 3.004, "c": 14.924}, "sites": [["V", "1a", 0, 0, 0], ["V", "2g", 0, 0, 0.199], ["V", "2g", 0, 0, 0.398], ["Mo", "1d", 0.5, 0.5, 0.5], ["Mn", "2h", 0.5, 0.5, 0.0989], ["Mn", "2h", 0.5, 0.5, 0.2956]], "relaxed_in": "r²SCAN", "starting_structure": "a calculated one from the Alexandria database"}, "ground_state": {"method": "r²SCAN", "program": "our DFT code", "energy_above_hull_meV_per_atom": 16, "magnetic_order": "antiferromagnetic"}, "notes_on_the_results": {"notes": ["Within 1.5 eV of the Fermi level the density of states, per eV and atom and averaged over about 0.1 eV, is highest (1.51) at −0.90 eV. Within 1.5 eV of the Fermi level it is lowest (0.34) at +0.35 eV."]}, "run_times": {"this_property": ["Our DFT code, r²SCAN single point with density of states (20 atoms, 432 k-points, 1,452-point k-mesh for the density of states, spin-polarised): 2.8 min on 16 vCPUs (AMD EPYC)."]}}